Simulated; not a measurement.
{"formula": "BaSc2Si3O10", "space_group": "P2_1/m", "property": "point defect", "of": {"defect": "F on O's site", "site": ["O", "4f", 0.1482, 0.6116, 0.4865]}, "method": {"name": "HSE06 supercell at one k-point, with the atoms held where r²SCAN left them after a search in PBEsol, and corrected for its size", "program": "VASP 6.6.1, with our DFT code for the band gap and the permittivities, and pydefect 0.10.1 for the correction"}, "notes": ["The study in r²SCAN has these doubts. A charge more negative than −1 would be unusual for this defect, and isn't counted. Its last electrons may be trapped on the host's atoms beside it. Whether a charge more negative than −1 is stable isn't known, since that turns on an energy that this method can't give. The hybrid ran only on its structures, so a level beside a charge of −2 isn't settled here either.", "Only the nearest neighbours are listed, so longer bonds may be left out.", "The remaining notes are on the crystal's structure and ground state.", "The gap in r²SCAN is typically 20 to 30% too narrow, by our tests."], "caution": "Some of these results are doubtful; see the notes after them.", "structure": {"cell": {"a": 5.281, "b": 11.948, "c": 6.602, "beta": 107.19}, "sites": [["Ba", "2e", 0.2396, 0.25, 0.4758], ["Sc", "4f", 0.1518, 0.6018, 0.1777], ["Si", "2e", 0.427, 0.25, 0.0121], ["Si", "4f", 0.3028, 0.5537, 0.7104], ["O", "2e", 0.1238, 0.25, 0.8614], ["O", "2e", 0.6539, 0.25, 0.8928], ["O", "4f", 0.102, 0.5424, 0.8577], ["O", "4f", 0.1482, 0.6116, 0.4865], ["O", "4f", 0.4566, 0.0608, 0.6989], ["O", "4f", 0.4587, 0.1424, 0.1686]], "relaxed_in": "r²SCAN", "starting_structure": "a measured one from the Crystallography Open Database"}, "values": {"host_band_gap_eV": 6.84, "stable_charges": [1, -1], "further_charges_may_be_stable": true, "transition_levels": [{"charges": "+1/-1", "above_valence_band_eV": 5.15, "below_conduction_band_eV": 1.69}]}, "ground_state": {"method": "r²SCAN", "program": "our DFT code", "energy_above_hull_meV_per_atom": 0, "magnetic_order": "none"}, "notes_on_the_results": {"notes": ["Charges from +1 to −3 were calculated, in a supercell of 96 atoms whose images lie 9.6 Å apart. There, at one mean-value k-point, away from Γ, VASP relaxed 22 defect structures with PBEsol, and then, with r²SCAN, the best at each charge that the defect held. A relaxation stops, often at its first step in the second functional, once it is predicted to gain under 4 meV more in the first or 8 meV in the second, and that gain is counted. One that runs out of steps may have up to 50 meV left. The size correction (after Kumagai and Oba) uses a static permittivity of 9.6 to 10.5 by axis. Of three sites it is on the one that is lowest at a charge of +1, by 0.28 and 0.38 eV in PBEsol. Its other charges were started only there, and on another site its levels may differ. Of the six sites that O has, only three were calculated.", "VASP then ran HSE06 on four of the defect's structures and on the perfect cell, with the atoms held. Those are the states that were stable in r²SCAN or might become so, and the hybrid hasn't tested any other charge. The valence-band top is the perfect cell's highest level, moved by r²SCAN's step from its k-point to the true top, and the gap of 6.8 eV is HSE06's by our DFT code.", "As the Fermi level rises through the gap, the defect's charge seems to go from +1 to −1, then −2. (+1/−1) lies 5.15 eV above the valence-band top and 1.69 eV below the conduction-band bottom. It takes more than one electron at once (negative U), and there the charge 0 lies 0.71 eV higher. (−1/−2) isn't settled, and came out 6.37 eV above the valence-band top and 0.46 eV below the conduction-band bottom.", "Counting from the valence-band top, the study from r²SCAN's energies, in the same gap, has (+1/−1) at 5.07 eV; (−1/−2) at 6.25 eV. Not all of that study's levels are settled.", "At a charge of +1, it has 1 Si at 1.68 Å and 1 Sc at 2.30 Å, where O had 1 Si at 1.62 Å and 1 Sc at 2.05 Å. At a charge of −1, it has 2 Sc at 2.12 to 2.25 Å, 3 O at 2.42 to 2.45 Å, 2 Ba at 2.54 to 3.00 Å and 1 Si at 2.92 Å, where O had 1 Si at 1.62 Å, 1 Sc at 2.05 Å and 1 Ba at 2.70 Å, and lies 1.9 Å off the site. At a charge of −2, with one unpaired electron and 83% of the atoms' spin on two Sc, it has 2 Sc at 2.12 to 2.24 Å, 3 O at 2.42 to 2.47 Å and 1 Ba at 2.57 Å, where O had 1 Si at 1.62 Å and 1 Sc at 2.05 Å (of which 1 Si is now 2.93 Å away), and lies 1.9 Å off the site.", "HSE06 often makes so wide a gap too narrow, by a few tenths of an eV or, in the widest, by over 2 eV, so levels may lie further from one edge or both than is given, and one just inside the true gap may be missed."], "on_the_method": {"known_error": "Twenty donors' levels were 0.13 eV from measured ones on average, but the eight deeper than 0.1 eV were 0.3 off and the worst 1.2."}}, "run_times": {"this_property": ["Our DFT code, r²SCAN single point (32 atoms, 24 k-points): 22 s on 4 vCPUs (AMD EPYC).", "Our DFT code, HSE06 single point with band energies (32 atoms, 12 k-points, bands at 3 k-points): 1.8 min on 16 vCPUs (AMD EPYC).", "Our DFT code, r²SCAN single point with band energies (32 atoms, 48 k-points, bands at 4 k-points): 25 s on 16 vCPUs (AMD EPYC).", "Our DFT code, r²SCAN DFPT Γ-point phonons, permittivity and Born charges with their ground state (32 atoms, 24 k-points, further k-points of its own for the field's response): 81 s on 16 vCPUs (AMD EPYC).", "pydefect, finite-size charge corrections, 26 runs: 2 to 4 s each on 4 vCPUs, summing to 73 s.", "Its runs, timed or not, include those on the perfect crystal, and the semilocal search for the defect's structures."]}}